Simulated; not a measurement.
{"formula": "Li3Mn2US6", "space_group": "C2/m", "property": "electric field gradients and quadrupole couplings", "method": {"name": "r²SCAN", "program": "dft", "known_error": "In our tests on 74 crystals, none a known magnet or with a U, 83 quadrupole couplings lay typically 10% from the measured ones, but small ones can be far off, and in four salts with nearly degenerate d orbitals Fe's Mössbauer splittings were mostly 1.6 to 3 times too large."}, "notes": ["The gradients are for atoms at rest. Vzz is the tensor's principal value of largest size. A coupling is the size of eQVzz/h, for the isotope's tabulated quadrupole moment Q (Stone, IAEA, INDC(NDS)-0833, 2021). A site's number counts its element's sites in the structure's order.", "Spin–orbit coupling is left out, which can move the gradients at and beside U. In our tests it moved some heavy elements' by next to nothing, and Bi's in Bi₂Se₃ by over half.", "The remaining notes are on the crystal's structure and ground state.", "A partly filled 5f shell has several states in r²SCAN, and a calculation can end in one that is up to 0.1 eV per atom above the lowest, with another gap and another ranking of the magnetic orders.", "The ground state's moments on uranium are the spins alone, without the orbital moments that spin–orbit coupling brings. The real moments on uranium, and their order, may be quite different, or they may vanish.", "r²SCAN puts the filled 5f levels of uranium too high and the empty ones too low, so the real gap may be much wider than r²SCAN's.", "With spin–orbit coupling a gap in r²SCAN is usually too narrow, so it needn't be nearer the real one than the gap without.", "r²SCAN can choose the wrong magnetic order, or give one to a crystal that really has none."], "caution": "The crystal's structure or ground state is in some doubt; see the notes after the results.", "values": {"sites": {"Li1": {"Vzz_1e21_V_per_m2": 0.0}, "Li2": {"Vzz_1e21_V_per_m2": 0.0}, "Mn": {"Vzz_1e21_V_per_m2": 0.6, "asymmetry": 0.11, "isotope": "55Mn", "quadrupole_coupling_size_MHz": 4.75, "highest_NQR_line_MHz": 1.42}, "U": {"Vzz_1e21_V_per_m2": null}, "S1": {"Vzz_1e21_V_per_m2": -2.58, "asymmetry": 0.37, "isotope": "33S", "quadrupole_coupling_size_MHz": 4.34, "highest_NQR_line_MHz": 2.22}, "S2": {"Vzz_1e21_V_per_m2": -2.56, "asymmetry": 0.3, "isotope": "33S", "quadrupole_coupling_size_MHz": 4.29, "highest_NQR_line_MHz": 2.18}}}, "structure": {"cell": {"a": 6.407, "b": 11.097, "c": 6.486, "beta": 109.18}, "sites": [["Li", "2a", 0, 0, 0], ["Li", "4g", 0, 0.3336, 0], ["Mn", "4h", 0, 0.1669, 0.5], ["U", "2d", 0, 0.5, 0.5], ["S", "4i", 0.2438, 0, 0.7417], ["S", "8j", 0.2489, 0.3317, 0.7431]], "relaxed_in": "r²SCAN", "starting_structure": "a calculated one from the Alexandria database"}, "ground_state": {"method": "r²SCAN", "program": "dft", "energy_above_hull_meV_per_atom": 0, "magnetic_order": "antiferromagnetic", "kind_of_order_is_decided_in_this_method": false}, "notes_on_the_results": {"notes": ["In 10²¹ V/m², Vzz comes out as −0.76 (asymmetry 0.68) at U. That isn't given as a value, since the f shell may be partly filled, and this calculation can't be relied on for which of its orbitals are filled.", "Among the atoms of Mn, Vzz lies along 2 different directions.", "By Löwdin's projections, Mn's d orbitals hold 5.34 electrons, and dxy + dx²−y² − (dxz + dyz)/2 − dz² is +0.02, with z along the axis of Vzz. These counts move charge from anions to cations, so they compare only between sites with like neighbours, and to about 0.03 electron. A positive imbalance makes Vzz more positive, but uneven p orbitals, which aren't counted, often outweigh it.", "At Li1 and Li2, Vzz is under 0.005 in size, and is counted as zero.", "The gradients are those of the magnetic state, whose order, uneven filling of the orbitals or slight distortion can give a site a gradient or an asymmetry that the structure's symmetry forbids. Where it makes a site's atoms differ, the largest is given. Vzz runs from +0.53 to +0.60 at Mn. An NQR line leaves out the hyperfine field of that order, which would split it.", "The remaining notes are on the crystal's structure and ground state.", "The magnetic order is undecided, since the lowest states are too close to rank with confidence.", "The gap depends on the order: in r²SCAN and on the same k-points, another state, with a net moment of 1.0 μB per formula unit, has a gap that is 0.13 eV narrower."]}, "run_times": {"this_property": ["r²SCAN single point with electric field gradients (24 atoms, 96 k-points, spin-polarised): 47 s on 16 vCPUs (Intel Xeon).", "r²SCAN single point (24 atoms, 96 k-points, spin-polarised): 65 s on 16 vCPUs (Intel Xeon).", "Together these used 30 vCPU-minutes."]}}